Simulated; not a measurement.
{"formula": "LuVO4", "space_group": "I4_1/amd", "property": "the optical frequencies, with the atoms that move in each", "method": {"name": "lattice dynamics at Γ, starting from the crystal as relaxed in revPBE+D3", "program": "our DFT code", "run_in": "revPBE+D3", "as_run": ["Our DFT code calculated the vibrations at Γ by perturbation theory in revPBE+D3, for the relaxed crystal."], "in_general": "The harmonic frequencies at the zone centre of the primitive cell are calculated in the ground state's own method and magnetic order, for a metal or an insulator. They leave out the longitudinal shift, anharmonicity and the rest of the zone, so they can't show that a crystal is stable. Against 15 or more crystals' measurements, r²SCAN's and HSE06's highest frequency was typically 2 or 3% off, more if soft. Our DFT code gives the force constants, or VASP the forces on displaced atoms, from which our own scripts take them. The scripts impose the crystal's symmetry and the acoustic sum rule, and find the modes."}, "notes": ["Our DFT code calculated the vibrations at Γ by perturbation theory in revPBE+D3, for the relaxed crystal."], "structure": {"origin_choice": 2, "cell": {"a": 7.045, "c": 6.249}, "sites": [["Lu", "4a", 0, 0.75, 0.125], ["V", "4b", 0, 0.25, 0.375], ["O", "16h", 0, 0.0622, 0.2003]], "relaxed_in": "revPBE+D3", "starting_structure": "a measured one from the Crystallography Open Database"}, "values": {"lowest_optical_vibration_at_Γ_in_cm⁻¹": 80, "highest_vibration_at_Γ_without_the_longitudinal_shift_in_cm⁻¹": 898}, "notes_on_the_results": {"notes": ["Optical vibrations at Γ in cm⁻¹, each with the element that has the largest share of its kinetic energy: 80 (100% O), 101 (×2, 85% Lu), 108 (98% Lu), 149 (×2, 86% O), 175 (×2, 37% O), 176 (51% O), 178 (100% O), 229 (×2, 93% O), 245 (×2, 48% O), 254 (100% O), 260 (51% O), 304 (×2, 80% O), 348 (100% O), 363 (100% O), 383 (×2, 88% O), 434 (64% O), 440 (100% O), 478 (79% O), 780 (×2, 68% O), 808 (63% O), 820 (70% O), 835 (×2, 72% O), 880 (100% O), 898 (100% O). In a polar crystal these are the transverse frequencies.", "Each element's frequency in cm⁻¹, if one of its atoms moved in every primitive cell, all in step, with the other atoms held, as a root mean square over sites and directions: Lu 127, V 502 and O 492. The root mean square of all the frequencies at Γ, with the three acoustic ones as zero, is 454 cm⁻¹."]}, "run_times": {"this_calculation": ["Our DFT code, revPBE+D3 DFPT Γ-point phonons with their ground state (12 atoms, 5×5×5 k-mesh): 11 s on 16 vCPUs (AMD EPYC)."]}}